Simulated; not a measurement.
{"formula": "TiIr4Zn2Sn", "space_group": "P4/mmm", "property": "plasma frequency and Fermi velocity", "method": {"name": "r²SCAN", "program": "The DFT code and BoltzTraP2 26.3.1", "known_error": "In our tests on 28 metals, its plasma frequencies missed the measured ones by 13% in the median and were mostly too high, most of all in the magnets Fe and FeSn, at 1.7 and 2.6 times the measured."}, "notes": ["BoltzTraP2 interpolated the bands from 1071 irreducible k-points. The sums over the Fermi surface are at 300 K, without spin–orbit coupling. The plasma frequency is Drude's, unscreened. All electrons are taken to have one mean free path λ, which isn't calculated. Correlations that make electrons heavier are left out."], "values": {"plasma_frequency_eV": 3.78, "rms_fermi_velocity_1e5_m_per_s": 5.69, "resistivity_times_mean_free_path_1e-16_ohm_m2": 21.8, "lowest_plasma_frequency_eV": 3.27, "highest_plasma_frequency_eV": 4.64, "resistivity_times_mean_free_path_along_best_axis_1e-16_ohm_m2": 13.2, "resistivity_times_mean_free_path_along_worst_axis_1e-16_ohm_m2": 32.6}, "structure": {"cell": {"a": 4.237, "c": 6.535}, "sites": [["Ti", "1a", 0, 0, 0], ["Ir", "4i", 0, 0.5, 0.2426], ["Zn", "1b", 0, 0, 0.5], ["Zn", "1c", 0.5, 0.5, 0], ["Sn", "1d", 0.5, 0.5, 0.5]], "relaxed_in": "r²SCAN", "starting_structure": "a calculated one from the Open Quantum Materials Database"}, "ground_state": {"method": "r²SCAN", "program": "dft", "energy_above_hull_meV_per_atom": 60, "magnetic_order": "none"}, "notes_on_the_results": {"notes": ["The plasma frequency is 3.27 eV in the ab plane and 4.64 along c, with a root mean square of 3.78. On their own k-mesh, these sums have 0.25 states per eV and atom at the Fermi level.", "The resistivity times λ is 32.6 × 10⁻¹⁶ Ω m² in the ab plane and 13.2 along c, with a harmonic mean of 21.8."]}, "run_times": {"this_property": ["r²SCAN single point with band energies, 2 runs (8 atoms, 384 k-points): 15 s (bands at 75 k-points) and 15 s (bands at 168 k-points) on 4 vCPUs.", "r²SCAN single point with band energies, 5 runs (8 atoms, 384 k-points): from 8 s (bands at 420 k-points) to 14 s (bands at 1,071 k-points) on 16 vCPUs (AMD EPYC), summing to 56 s.", "BoltzTraP2, band interpolation and Boltzmann transport, 4 runs (8 atoms, 5 bands): from 11 s (420 irreducible k-points) to 17 s (1,071 irreducible k-points) on 4 vCPUs (AMD EPYC), summing to 58 s.", "Together these used 21 vCPU-minutes."]}}